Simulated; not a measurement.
{"formula": "Sr2RuIrSi2", "space_group": "P-4m2", "property": "electric field gradients and quadrupole couplings", "method": {"name": "r²SCAN", "program": "dft", "known_error": "These runs use the DFT code's usual PAW data, as the ground state did."}, "notes": ["The gradients are for atoms at rest. Vzz is the tensor's principal value of largest size. A coupling is the size of eQVzz/h, for the isotope's tabulated quadrupole moment Q (Stone, IAEA, INDC(NDS)-0833, 2021).", "Spin–orbit coupling is left out, which can move the gradients at and beside Ir. In our tests it moved some heavy elements' by next to nothing, and Bi's in Bi₂Se₃ by over half.", "The gradients are those of the magnetic state, whose order, uneven filling of the orbitals or slight distortion can give a site a gradient or an asymmetry that the structure's symmetry forbids. Where it makes a site's atoms differ, the largest is given. An NQR line leaves out the hyperfine field of that order, which would split it."], "caution": "Some of these results are doubtful; see the notes after them.", "values": {"sites": {"Sr": {"Vzz_1e21_V_per_m2": -3.04, "asymmetry": 0.03, "isotope": "87Sr", "quadrupole_coupling_size_MHz": 22.4, "highest_NQR_line_MHz": 3.74}, "Ru": {"Vzz_1e21_V_per_m2": 5.29, "asymmetry": 0.0, "isotope": "101Ru", "quadrupole_coupling_size_MHz": 58.9, "highest_NQR_line_MHz": 17.7}, "Ir": {"Vzz_1e21_V_per_m2": 21.4, "asymmetry": 0.0, "Vzz_axis": "along c", "isotope": "191Ir", "quadrupole_coupling_size_MHz": 423, "highest_NQR_line_MHz": 211}, "Si": {"Vzz_1e21_V_per_m2": 1.67, "asymmetry": 0.39}}}, "structure": {"cell": {"a": 4.181, "c": 8.487}, "sites": [["Sr", "2g", 0, 0.5, 0.3002], ["Ru", "1a", 0, 0, 0], ["Ir", "1b", 0.5, 0.5, 0], ["Si", "2g", 0, 0.5, 0.8665]], "relaxed_in": "r²SCAN", "starting_structure": "a calculated one from the Open Quantum Materials Database"}, "ground_state": {"method": "r²SCAN", "program": "dft", "energy_above_hull_meV_per_atom": 0, "magnetic_order": "ferromagnetic", "kind_of_order_is_decided_in_this_method": false}, "notes_on_the_results": {"notes": ["By Löwdin's projections in the DFT code, Ir's d orbitals hold 8.12 electrons, and dxy + dx²−y² − (dxz + dyz)/2 − dz² is −0.21, with z along the axis of Vzz. These counts move charge from anions to cations, so they compare only between sites with like neighbours, and to about 0.03 electron. A positive imbalance makes Vzz more positive, but uneven p orbitals, which aren't counted, often outweigh it.", "The gradient at Ir is less sure than the known error says.", "At Sr, Ru and Si, a coarser mesh of k-points may change the gradient by up to a quarter, or by 0.04 × 10²¹ V/m² where it is small.", "The remaining notes are on the crystal's structure and ground state.", "The magnetic order is undecided, since no order with opposed spins was tried. DFT often gives a metal weak moments that the real one lacks, so this one's may not be real."]}, "run_times": {"this_property": ["r²SCAN single point with electric field gradients (6 atoms, 2,700 k-points, spin-polarised): 2.5 min on 4 vCPUs (Intel Xeon).", "r²SCAN single point with electric field gradients on a coarser k-mesh as a check (6 atoms, 1,210 k-points, spin-polarised): 2.6 min on 4 vCPUs (Intel Xeon).", "r²SCAN single point (6 atoms, 576 k-points, spin-polarised): 61 s on 4 vCPUs (AMD EPYC).", "Together these used 25 vCPU-minutes."]}}